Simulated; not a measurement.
{"formula": "Mg2Pd3Ga9", "space_group": "C2/c", "property": "plasma frequency and Fermi velocity", "method": {"name": "r²SCAN", "program": "The DFT code and BoltzTraP2 26.3.1", "known_error": "In our tests on 28 metals, its plasma frequencies missed the measured ones by 13% in the median and were mostly too high, most of all in the magnets Fe and FeSn, at 1.7 and 2.6 times the measured."}, "notes": ["BoltzTraP2 interpolated the bands from 7697 irreducible k-points. The sums over the Fermi surface are at 300 K, without spin–orbit coupling. The plasma frequency is Drude's, unscreened. All electrons are taken to have one mean free path λ, which isn't calculated. Correlations that make electrons heavier are left out."], "values": {"plasma_frequency_eV": 4.13, "rms_fermi_velocity_1e5_m_per_s": 6.27, "resistivity_times_mean_free_path_1e-16_ohm_m2": 19.5, "lowest_plasma_frequency_eV": 3.63, "highest_plasma_frequency_eV": 4.58, "resistivity_times_mean_free_path_along_best_axis_1e-16_ohm_m2": 16.7, "resistivity_times_mean_free_path_along_worst_axis_1e-16_ohm_m2": 23.8}, "structure": {"cell": {"a": 13.096, "b": 7.066, "c": 11.354, "beta": 115.43}, "sites": [["Mg", "8f", 0.1933, 0.0514, 0.2493], ["Pd", "4c", 0.25, 0.25, 0], ["Pd", "8f", 0.1129, 0.2507, 0.5619], ["Ga", "4e", 0, 0.2553, 0.25], ["Ga", "8f", 0.0573, 0.0592, 0.9238], ["Ga", "8f", 0.0923, 0.3866, 0.0719], ["Ga", "8f", 0.1001, 0.3249, 0.7679], ["Ga", "8f", 0.2033, 0.396, 0.4206]], "relaxed_in": "r²SCAN", "starting_structure": "a calculated one from the Alexandria database"}, "ground_state": {"method": "r²SCAN", "program": "dft", "energy_above_hull_meV_per_atom": 46, "magnetic_order": "none"}, "notes_on_the_results": {"notes": ["The plasma frequency is 4.58 eV along b, 4.13 along [10−1] and 3.63 at 10° from [101], with a root mean square of 4.13. On their own k-mesh, these sums have 0.28 states per eV and atom at the Fermi level.", "The resistivity times λ is 16.7 × 10⁻¹⁶ Ω m² along b, 19.3 at 3° from [10−1] and 23.8 at 12° from [101], with a harmonic mean of 19.5."]}, "run_times": {"this_property": ["r²SCAN single point with band energies, 22 runs (28 atoms, 98 k-points): from 34 s (bands at 57 k-points) to 6.0 min (bands at 855 k-points) on 16 vCPUs (Intel Xeon), summing to 72 min.", "BoltzTraP2, band interpolation and Boltzmann transport, 5 runs (28 atoms, 8 bands): from 2 s (57 irreducible k-points) to 29 s (2,664 irreducible k-points) on 4 vCPUs, summing to 45 s.", "BoltzTraP2, band interpolation and Boltzmann transport (28 atoms, 8 bands, 7,697 irreducible k-points): 3.5 min on 32 vCPUs (AMD EPYC).", "Together these used 21 vCPU-hours."]}}